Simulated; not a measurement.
{"series": "Capture at the levels of Sc_Hf–v_O in monoclinic HfO₂", "what_changes": "the charge", "about": "These values are gathered from the members' own records, and the series may have further members that aren't given here. A pair of members is compared in the methods that have both. The methods disagree on it if two put it in opposite orders, each by more than any stated margin, and it's otherwise too close to tell if one is within that margin. Signs are counted likewise. A percentage is null where the mean size is within the margin. Agreement between methods doesn't show that they're right.", "quantities": [{"quantity": "the level above the valence band, in eV", "methods_and_checks": ["DFT, in supercells of 120 to 224 sites, with the screened hybrid HSE06, r²SCAN with 1/ε∞ of exact exchange (DD-r²SCAN), the middle-range hybrid HISS and plain r²SCAN. Each has its own band edges and its own curves, along the line between the two charges' minima. A small v is a vacancy. HSE06's levels passed their lab check, missing 55 measured ones, mostly in Si, Ge and GaN, by 0.13 eV on average (10% of the gap), while HISS's and r²SCAN's failed it. HSE06's differences within a host missed by 0.14 eV, nearly their own mean size, its only three in oxides were about 0.4 eV too shallow, and no gate oxide or silicon nitride was checked."], "members": [{"member": "(+2/+1)", "note": "It lies on site 2 of O's 2 kinds (3 Hf at a mean 2.08 Å in the crystal). Its own record has further notes.", "HSE06": 0.25, "DD-r²SCAN": 0.72, "HISS": 0.74}, {"member": "(+1/0)", "note": "It lies on site 2 of O's 2 kinds (3 Hf at a mean 2.08 Å in the crystal). Its own record has further notes.", "HSE06": 4.1, "DD-r²SCAN": 4.51, "HISS": 4.72, "r²SCAN": 3.27}, {"member": "(-1/-2)", "note": "It lies on site 1 of O's 2 kinds (4 Hf at a mean 2.20 Å in the crystal). Its own record has further notes. It's outside the gap in r²SCAN.", "HSE06": 5.59, "DD-r²SCAN": 6.07, "HISS": 6.33, "r²SCAN": 4.7}], "agreement": {"margin": 0.03, "all methods": {"on_each_member's_sign": {"agree": 3, "disagree": 0}, "on_each_pair's_order": {"agree": 3, "disagree": 0}}, "DD-r²SCAN against HSE06": {"on_each_member's_sign": {"agree": 3, "disagree": 0}, "on_each_pair's_order": {"agree": 3, "disagree": 0}, "mean_difference": 0.453, "mean_absolute_difference_as_percent_of_the_mean_size": 13.7, "mean_absolute_difference_in_changes_between_members_as_percent_of_their_mean_size": 1.3}, "HISS against HSE06": {"on_each_member's_sign": {"agree": 3, "disagree": 0}, "on_each_pair's_order": {"agree": 3, "disagree": 0}, "mean_difference": 0.617, "mean_absolute_difference_as_percent_of_the_mean_size": 18.6, "mean_absolute_difference_in_changes_between_members_as_percent_of_their_mean_size": 4.7}, "r²SCAN against HSE06": {"on_each_member's_sign": {"disagree": 0}, "on_each_pair's_order": {"disagree": 0}, "mean_difference": -0.86, "mean_absolute_difference_as_percent_of_the_mean_size": 17.8, "mean_absolute_difference_in_changes_between_members_as_percent_of_their_mean_size": 4.0}}}, {"quantity": "the mean of the two charges' relaxation energies, in eV", "methods_and_checks": ["DFT, in supercells of 120 to 224 sites, with the screened hybrid HSE06, r²SCAN with 1/ε∞ of exact exchange (DD-r²SCAN), the middle-range hybrid HISS and plain r²SCAN. Each has its own band edges and its own curves, along the line between the two charges' minima. A small v is a vacancy. These missed their lab check: 20 in HSE06, mostly in GaN, were too large by 0.17 eV on average (53% of their mean), as an offset and not a factor, though changes within a host were good to 28%."], "members": [{"member": "(+2/+1)", "note": "It lies on site 2 of O's 2 kinds (3 Hf at a mean 2.08 Å in the crystal). Its own record has further notes. HSE06's, DD-r²SCAN's and HISS's rest on an extended curve.", "HSE06": 1.31, "DD-r²SCAN": 1.37, "HISS": 1.52}, {"member": "(+1/0)", "note": "It lies on site 2 of O's 2 kinds (3 Hf at a mean 2.08 Å in the crystal). Its own record has further notes.", "HSE06": 1.27, "DD-r²SCAN": 1.32, "HISS": 1.37, "r²SCAN": 1.18}, {"member": "(-1/-2)", "note": "It lies on site 1 of O's 2 kinds (4 Hf at a mean 2.20 Å in the crystal). Its own record has further notes. HSE06's, DD-r²SCAN's, HISS's and r²SCAN's rest on an extended curve.", "HSE06": 0.71, "DD-r²SCAN": 0.76, "HISS": 0.78, "r²SCAN": 0.63}], "agreement": {"margin": 0.03, "all methods": {"on_each_member's_sign": {"agree": 3, "disagree": 0}, "on_each_pair's_order": {"agree": 3, "disagree": 0}}, "DD-r²SCAN against HSE06": {"on_each_member's_sign": {"agree": 3, "disagree": 0}, "on_each_pair's_order": {"agree": 3, "disagree": 0}, "mean_difference": 0.0533, "mean_absolute_difference_as_percent_of_the_mean_size": 4.9, "mean_absolute_difference_in_changes_between_members_as_percent_of_their_mean_size": 1.7}, "HISS against HSE06": {"on_each_member's_sign": {"agree": 3, "disagree": 0}, "on_each_pair's_order": {"agree": 3, "disagree": 0}, "mean_difference": 0.127, "mean_absolute_difference_as_percent_of_the_mean_size": 11.6, "mean_absolute_difference_in_changes_between_members_as_percent_of_their_mean_size": 23.3}, "r²SCAN against HSE06": {"on_each_member's_sign": {"disagree": 0}, "on_each_pair's_order": {"disagree": 0}, "mean_difference": -0.085, "mean_absolute_difference_as_percent_of_the_mean_size": 8.6, "mean_absolute_difference_in_changes_between_members_as_percent_of_their_mean_size": 1.8}}}, {"quantity": "the classical barrier to capturing an electron, in eV, where the level is in the gap and the curves give one under 2.5", "methods_and_checks": ["DFT, in supercells of 120 to 224 sites, with the screened hybrid HSE06, r²SCAN with 1/ε∞ of exact exchange (DD-r²SCAN), the middle-range hybrid HISS and plain r²SCAN. Each has its own band edges and its own curves, along the line between the two charges' minima. A small v is a vacancy. These missed their lab check: half of 16 in HSE06 were 0.12 to 2.3 eV where the measured activation energy is under 0.09, so a high one doesn't show that the real capture is slow."], "members": [{"member": "(+2/+1)", "note": "It lies on site 2 of O's 2 kinds (3 Hf at a mean 2.08 Å in the crystal). Its own record has further notes. HSE06's is over 2.5."}, {"member": "(+1/0)", "note": "It lies on site 2 of O's 2 kinds (3 Hf at a mean 2.08 Å in the crystal). Its own record has further notes. HSE06's, HISS's and r²SCAN's rest on an extended curve.", "HSE06": 0.03, "HISS": 0.05, "r²SCAN": 0.01}, {"member": "(-1/-2)", "note": "It lies on site 1 of O's 2 kinds (4 Hf at a mean 2.20 Å in the crystal). Its own record has further notes. DD-r²SCAN's rests on an extended curve.", "DD-r²SCAN": 0.02, "HISS": 0.09}]}, {"quantity": "the classical barrier to capturing a hole, in eV, where the level is in the gap and the curves give one under 2.5", "methods_and_checks": ["DFT, in supercells of 120 to 224 sites, with the screened hybrid HSE06, r²SCAN with 1/ε∞ of exact exchange (DD-r²SCAN), the middle-range hybrid HISS and plain r²SCAN. Each has its own band edges and its own curves, along the line between the two charges' minima. A small v is a vacancy. These missed their lab check: half of 16 in HSE06 were 0.12 to 2.3 eV where the measured activation energy is under 0.09, so a high one doesn't show that the real capture is slow."], "members": [{"member": "(+2/+1)", "note": "It lies on site 2 of O's 2 kinds (3 Hf at a mean 2.08 Å in the crystal). Its own record has further notes. HSE06's, DD-r²SCAN's and HISS's rest on an extended curve.", "DD-r²SCAN": 0.06, "HISS": 0.09}, {"member": "(+1/0)", "note": "It lies on site 2 of O's 2 kinds (3 Hf at a mean 2.08 Å in the crystal). Its own record has further notes."}, {"member": "(-1/-2)", "note": "It lies on site 1 of O's 2 kinds (4 Hf at a mean 2.20 Å in the crystal). Its own record has further notes. HSE06's is over 2.5."}]}]}